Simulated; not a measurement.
{"material": "amorphous Fe₄₀B₃₅Co₂₅", "nominal_atomic_percent": {"B": 35.0, "Co": 25.0, "Fe": 40.0}, "how_its_cells_were_made": "The learned potential PET-OMat-S 1.0 cooled 4 melts of about 100 atoms (starting temperature 2400 to 2700 K) at 67 to 73 K/ps, with its pressure corrected to DFT's, to 45% of their starting temperature, and then to 300 K in a few ps. VASP, in r²SCAN at one k-point, with collinear spin from a ferromagnetic start, then relaxed each glass's atoms and volume at 0 K. So fast a quench leaves more disorder than a real glass has, and the composition may really crystallise or unmix.", "cell": "Number 2 of 4. One cell's values scatter about the glass's.", "atoms_in_the_cell": {"B": 35, "Co": 25, "Fe": 40}, "structure": {"method": "A learned potential's quench, relaxed in r²SCAN by VASP.", "cubic_cell_side_angstrom": 9.735, "positions_angstrom": {"B": [[8.4, 8.43, 3.86], [0.63, 0.68, 8.15], [1.53, 6.2, 1.61], [5.06, 3.91, 8.47], [0.23, 7.65, 4.35], [2.45, 5.13, 0.3], [7.86, 2.32, 1.53], [7.36, 4.68, 5.32], [4.04, 0.15, 7.0], [7.43, 7.7, 2.44], [1.0, 3.56, 7.5], [6.52, 8.88, 8.99], [0.03, 5.48, 2.37], [3.0, 6.16, 5.3], [3.06, 2.35, 0.81], [7.6, 1.42, 6.91], [3.48, 2.89, 5.23], [7.33, 1.81, 3.62], [1.03, 7.33, 8.09], [8.75, 1.0, 4.26], [2.53, 0.35, 3.41], [8.2, 2.78, 9.51], [4.13, 6.75, 4.09], [5.0, 6.64, 7.36], [7.68, 6.3, 6.12], [5.11, 0.21, 9.58], [5.41, 3.92, 2.79], [0.34, 2.94, 5.94], [3.98, 8.07, 0.97], [1.74, 0.34, 5.16], [0.16, 8.63, 7.32], [2.77, 9.03, 0.11], [5.34, 9.71, 5.7], [5.98, 4.6, 4.26], [0.14, 9.47, 1.56]], "Co": [[8.6, 8.07, 5.8], [0.86, 6.61, 6.05], [3.9, 0.48, 1.42], [8.28, 9.56, 8.03], [1.13, 5.32, 8.28], [5.89, 0.55, 7.63], [5.79, 6.12, 5.4], [9.18, 2.28, 7.75], [1.62, 1.22, 1.71], [6.8, 2.94, 7.93], [4.44, 8.33, 8.57], [8.13, 2.69, 5.38], [0.09, 6.46, 0.25], [6.49, 7.96, 7.02], [0.81, 8.92, 9.4], [5.57, 0.54, 3.59], [3.0, 3.65, 8.62], [9.41, 2.15, 2.84], [4.87, 2.19, 9.5], [8.18, 8.37, 0.46], [4.39, 5.69, 9.1], [5.87, 8.7, 1.36], [9.27, 1.15, 0.35], [4.32, 4.62, 6.59], [3.64, 0.81, 5.08]], "Fe": [[4.39, 2.33, 7.06], [2.17, 9.03, 7.06], [1.62, 2.27, 4.26], [5.64, 2.64, 4.79], [7.27, 0.25, 5.37], [6.57, 5.31, 7.63], [2.89, 0.97, 8.83], [1.86, 3.97, 2.13], [2.01, 4.35, 5.88], [1.57, 6.07, 3.7], [3.86, 4.65, 4.04], [9.07, 4.72, 6.54], [3.69, 2.32, 3.02], [4.25, 7.97, 5.91], [4.16, 4.08, 1.18], [6.3, 8.08, 4.24], [7.52, 3.91, 3.08], [1.11, 2.73, 9.49], [8.57, 4.67, 8.86], [4.15, 8.53, 3.14], [2.9, 6.54, 7.31], [6.98, 1.08, 0.06], [2.44, 7.08, 9.62], [6.37, 6.8, 9.57], [5.81, 6.11, 2.73], [9.56, 7.58, 2.33], [9.29, 3.82, 1.24], [6.51, 4.09, 0.52], [2.03, 8.43, 1.97], [3.54, 6.27, 1.99], [7.89, 0.12, 2.43], [7.9, 5.9, 1.45], [0.48, 9.61, 3.63], [5.9, 2.11, 1.99], [0.05, 4.22, 4.18], [9.68, 0.64, 6.04], [8.62, 7.0, 7.99], [2.27, 8.16, 4.65], [8.3, 6.23, 4.06], [2.03, 1.84, 6.77]]}}, "density": {"method": "The volume that VASP's r²SCAN gave after the learned potential's quench.", "known_error": "Against 31 measured amorphous metals it was 3% high on average, and its root-mean-square error in a change was 9%.", "g_per_cm3": 7.35}}